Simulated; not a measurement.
{"what": "Decomposition of ZrBr3 in the gas", "formula": "ZrBr3", "about": "The first step by which one uncharged molecule falls into two, in the gas, which competes with atomic layer deposition. Routes of several steps, chains of radicals, reactions between molecules and those on surfaces weren't searched, and any of them can be far faster. The molecule is a precursor, a co-reactant or a possible by-product of a cycle that deposits a conductor, and may never have been made. Formulas show which atoms are joined, and no multiple bonds.", "method": {"program": "Our DFT code, in Gaussian basis sets, with all electrons and scalar relativity (X2C), but for the values that are marked as in plane waves.", "search": "The learned potential OrbMol-v2 searched each species' shapes, conformers and spins. It also ranked the breaking of every bond outside a ring, and the usual eliminations, in which an atom or group moves through a ring of up to six to another that then leaves. It sought the saddles of up to six with low products. DFT followed the loss of each ligand from a metal, and what the potential found likeliest of the rest. Retro-ene steps, those that break two bonds of a ring, and most within one alkyl group weren't searched.", "structures": "The lowest few forms of each low spin, and the saddles, were relaxed in PBE0-D3(BJ), which also gave the harmonic vibrations. That used x2c-TZVPPall on C and H, and the energies' basis on other atoms.", "energies": "Single points on those structures, each with a search for lower electronic states, in x2c-TZVPPall (quadruple zeta from K on) with added diffuse functions, and with no counterpoise correction. Open shells are unrestricted, and so is a singlet where that lowers it. Each species has the spin that is lowest in ωB97M-V, which is the main method, and a saddle has the molecule's. ωB97M(2) is a double hybrid, which can fail badly for a partly filled d shell.", "CCSD(T)": "On restricted Hartree–Fock orbitals, in x2c-TZVPPall, plus MP2's change on going to x2c-QZVPPall with added diffuse functions. Hf to Hg instead have cc-pwCVTZ-PP and cc-pwCVQZ-PP, with core potentials. The valence is correlated, with any shells just under it. It isn't extrapolated to a complete basis.", "ωB97M-V in PySCF": "A repeat in a second code, PySCF, on the same structures, in def2-TZVPPD, which has core potentials beyond Kr and otherwise no relativity.", "plane_waves": "Four functionals that are used on metals' surfaces are shown for comparison, and enter no rate. They are PAW single points on the same structures and spins, with 10 Å or more between periodic images, and cutoffs centred on 510 or 570 eV. RPBE has no dispersion, and optB88-vdW is close kin to rev-vdW-DF2, so their agreement shows little.", "thermal_terms": "An ideal gas of rigid rotors with unscaled harmonic vibrations, in one conformer. The entropy of modes under about 100 cm⁻¹ is damped by Grimme's formula. All the methods share these terms, and the spin–orbit shift.", "charges_and_bond_orders": "Intrinsic charges come from our DFT code's own form of intrinsic atomic orbitals, and bond orders are Wiberg–Mayer indices in similar orbitals.", "rates": "A channel with a saddle has transition-state theory's rate, with no tunnelling. One without is a rough ceiling, as no path was calculated: the equilibrium constant, times the rate at which its products would rejoin at every collision of hard spheres 5 Å across. That ceiling and kT/h cap every channel. A barrier to rejoining, a change of spin or the need to line up can make the real rate lower by powers of ten. Each is then slowed to 100 Pa of N2 by Lindemann and Hinshelwood's formula, with strong collisions and harmonic states. They're forward rates alone, and an error of 10 kJ/mol changes one 8-fold at 300 °C. The shared entropies' error can be tenfold too, and isn't in the spread."}, "check_against_measurements": "On 30 measured transition metals' bond enthalpies (nearly all to F, Cl or methyl, and none of them to Zr or Hf), ωB97M-V is off by a mean of 18 kJ/mol (4.8%), and passes the marks that were set beforehand. Those had too few cases like this molecule's fastest channel to check it. Against 5 measured rates of silanes' and aluminium alkyls' eliminations at high pressure, the rates were off by a mean factor of 18.1 in ωB97M-V, 19.8 in PBE0-D3(BJ) and 86.0 in r²SCAN-D4. As free-energy barriers, in ωB97M-V, 8 differences between them of over 0.2 eV (0.68 on average) were 29% off, and 100% had the right sign. So ωB97M-V missed our pass mark (tenfold, with differences under 50% off and 85% right in sign). No transition metal's rate was checked, nor the slowing at low pressure.", "searched": {"starts_of_the_molecule": 20, "channels_ranked_by_the_learned_potential": 2, "saddles_sought": 0, "saddles_that_it_found": 0}, "doubts": ["Some of these results are doubtful; see the notes after them."], "channels": [{"reaction": "ZrBr3 → ZrBr2 + Br", "how": "a ligand leaves the metal", "products_less_the_molecule": {"enthalpy_at_298_K_kJ_per_mol": {"ωB97M-V": 433.0, "PBE0-D3(BJ)": 438.6, "r²SCAN-D4": 445.7, "ωB97M(2)": 443.4, "CCSD(T)": 445.3, "ωB97M-V in PySCF": 434.4}, "agreement": "They agree on its sign, and span 13 kJ/mol, or 3% of ωB97M-V's.", "the_same_in_plane_waves": {"rev-vdW-DF2": 448.9, "r²SCAN+rVV10": 447.6, "optB88-vdW": 446.0, "RPBE": 420.7}, "spin–orbit_shift_within_those_kJ_per_mol (self-consistent two-component PBE0's)": -15.6, "PBE0-D3(BJ)_entropy_at_298_K_and_1_bar_J_per_mol_K": 136}, "ceiling_on_the_forward_rate_at_300_°C": {"log10_per_s_in_100_Pa_of_N2": {"ωB97M-V": -25.3, "PBE0-D3(BJ)": -25.8, "r²SCAN-D4": -26.4, "ωB97M(2)": -26.2, "CCSD(T)": -26.4}, "in_ωB97M-V": {"at_high_pressure": {"log10_per_s": -22.5, "Arrhenius_energy_kJ_per_mol": 434, "log10_of_the_prefactor_per_s": 17.1}, "log10_of_the_share_of_10_Pa_of_this_reactant_that_this_step_alone_would_split_at_equilibrium": -14.1}}}], "these_channels_together": {"conditions": "10 Pa of the vapour in 100 Pa of N2. In ωB97M-V at 300 °C the fastest is ZrBr3 → ZrBr2 + Br, which has only a ceiling. It's for single molecules, with no oligomer counted.", "fastest_of_them_at_300_°C": "the same in every method", "log10_of_the_ceiling_on_the_forward_rate_per_s": {"100 °C": {"ωB97M-V": -45.6, "PBE0-D3(BJ)": -46.4, "r²SCAN-D4": -47.4, "ωB97M(2)": -47.1, "CCSD(T)": -47.3}, "200 °C": {"ωB97M-V": -33.3, "PBE0-D3(BJ)": -33.9, "r²SCAN-D4": -34.6, "ωB97M(2)": -34.4, "CCSD(T)": -34.6}, "300 °C": {"ωB97M-V": -25.3, "PBE0-D3(BJ)": -25.8, "r²SCAN-D4": -26.4, "ωB97M(2)": -26.2, "CCSD(T)": -26.4}, "400 °C": {"ωB97M-V": -19.8, "PBE0-D3(BJ)": -20.2, "r²SCAN-D4": -20.7, "ωB97M(2)": -20.5, "CCSD(T)": -20.7}}, "spread_across_methods_in_powers_of_ten": {"100 °C": 1.7, "200 °C": 1.4, "300 °C": 1.1, "400 °C": 0.9}, "°C_at_which_the_ceiling_on_the_forward_rate_reaches_0.01_per_s": {"ωB97M-V": "over 800", "PBE0-D3(BJ)": "over 800", "r²SCAN-D4": "over 800", "ωB97M(2)": "over 800", "CCSD(T)": "over 800"}, "°C_at_which_ZrBr3 → ZrBr2 + Br_alone_would_split_1%_of_10_Pa_of_its_reactant_at_equilibrium": {"ωB97M-V": "over 800", "PBE0-D3(BJ)": "over 800", "r²SCAN-D4": "over 800", "ωB97M(2)": "over 800", "CCSD(T)": "over 800"}}, "species": [{"species": "ZrBr3", "spin_in_ωB97M-V": "doublet", "spins_relaxed_in_DFT": ["doublet"], "in_PBE0-D3(BJ)": {"ligands": [{"ligand": "Br", "count": 3, "distances_Å": {"Zr–Br": [2.473]}, "summed_bond_order": 1.07, "intrinsic_charge_e": -0.32}], "centre's_charge_e": {"intrinsic": 0.97, "Bader": 1.81}, "dipole_moment_D": 0.0, "highest_filled_level_eV": -6.24, "orbital_gap_eV": 3.51, "zero_point_energy_kJ_per_mol": 6.1, "entropy_at_298_K_J_per_mol_K": 370, "atoms_Å": "Zr 0.000 0.000 0.000; Br 1.949 0.948 -1.191; Br 0.138 -2.258 0.998; Br -2.088 1.310 0.194"}}, {"species": "ZrBr2", "spin_in_ωB97M-V": "triplet", "spins_relaxed_in_DFT": ["singlet", "triplet"], "other_low_spins'_electronic_energies_over_it_kJ_per_mol": {"broken-symmetry singlet": {"ωB97M-V": 8.6, "PBE0-D3(BJ)": 16.4, "r²SCAN-D4": 16.7, "ωB97M(2)": 14.7}}, "in_PBE0-D3(BJ)": {"ligands": [{"ligand": "Br", "count": 2, "distances_Å": {"Zr–Br": [2.495]}, "summed_bond_order": 1.01, "intrinsic_charge_e": -0.38}], "centre's_charge_e": {"intrinsic": 0.77, "Bader": 1.31}, "atoms_Å": "Zr 0.000 0.000 0.000; Br 2.240 0.571 -0.938; Br -2.175 0.865 0.864"}}, {"species": "Br", "spin_in_ωB97M-V": "doublet"}], "relaxed_again_in_plane_waves": {"method": "From the same search, relaxed in rev-vdW-DF2 with the spin held, and with vibrations by finite differences. Its entropy is harmonic, at 1 bar, with softer modes raised to 50 cm⁻¹.", "species": [{"species": "ZrBr3", "in_rev-vdW-DF2": {"spin": "doublet", "entropy_at_298_K_J_per_mol_K": 384, "wavenumbers_cm⁻¹_(imaginary_as_negative)": "42 55 55 214 311 311"}}]}, "notes_on_the_results": {"doubts": ["In ωB97M-V the broken-symmetry singlet of ZrBr2 is only 9 kJ/mol higher, which is too little to be sure of its spin."]}, "run_times": ["search over shapes, conformers and spins, with the learned potential OrbMol-v2, 2 runs (3 to 4 atoms): 16 to 17 s each on 4 vCPUs (AMD EPYC).", "rev-vdW-DF2 relaxations and vibrations in plane waves, in our DFT code (4 atoms): 2,576 s on 8 vCPUs (Intel Xeon).", "single points in four functionals in plane waves, in our DFT code, 4 runs (1 to 4 atoms): 73 to 257 s each on 8 vCPUs (AMD EPYC, Intel Xeon).", "PBE0-D3(BJ) relaxations and vibrations, in our DFT code, 3 runs (1 to 4 atoms): 6 to 4,473 s each on 4 vCPUs (AMD EPYC, Intel Xeon).", "single points in four functionals, with PBE0's charges and bond orders, in our DFT code, 4 runs (1 to 4 atoms): 5 to 895 s each on 4 vCPUs (AMD EPYC, Intel Xeon).", "survey of the ways to fall apart, with the learned potential OrbMol-v2 (4 atoms): 26 s on 4 vCPUs (AMD EPYC).", "PBE0 single points without and with spin–orbit coupling, in our DFT code, 3 runs (2 to 4 atoms): 3 to 168 s each on 4 vCPUs (AMD EPYC, Intel Xeon).", "CCSD(T) in a triple-zeta basis, and MP2 in a quadruple-zeta one, in our DFT code (4 atoms): 259 s on 16 vCPUs (AMD EPYC).", "CCSD(T) in a triple-zeta basis, and MP2 in a quadruple-zeta one, in our DFT code (3 atoms): 878 s on 8 vCPUs (Intel Xeon).", "CCSD(T) in a triple-zeta basis, and MP2 in a quadruple-zeta one, in our DFT code (1 atoms): 4 s on 4 vCPUs (AMD EPYC)."]}